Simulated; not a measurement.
{"material": "amorphous SiO₂/largely crystalline HfO₂ with an oxide layer of 50% Y and 50% Zr", "family": "dipole layers between amorphous silica and largely crystalline hafnia", "design": {"dopant": "Y", "codopant": "Zr", "share": 50}, "added_cations_1e14_per_cm2": {"Y": 3.63, "Zr": 3.63}, "method": "Learned potentials made this structure. NEP89 quenched the two films, and PET-MAD relaxed them, and then, with every mass set to 25 u, melted the middle of the stack at 5000 K, held it at 3200 K for 4.5 ps, cooled it to 1400 K in 9 ps and then to 100 K, and relaxed it. r²SCAN at 500 eV (PAW, Γ point, dipole correction) then relaxed it for up to 12 steps, towards 0.12 eV/Å. Atoms tagged 0 stayed where the potentials put them, and those tagged 2 moved as one body. The undoped stacks' and crystalline oxides' values were calculated beforehand in the DFT code, with the same PAW files. A threshold shift is the vacuum step of a blank, which is the same stack with a layer of HfO₂, less this stack's.", "check_against_measurements": "This method missed its check: for six elements, differences between mean shifts were 0.32 V off, where 0.25 was allowed and predicting no change gives 0.44. That supports a large change's direction, and not its size. The other quantities are unchecked. Measured with Y alone, in other stacks: −0.14 V for 0.1 nm of its oxide, and −0.22 V for 0.7 nm (Zheng et al., IEEE Transactions on Electron Devices, 2022). No measured shift was compared for Zr.", "limits": "There is no silicon channel, gate metal or fixed charge, and the layer was put at the interface by hand. The potentials have no explicit long-range electrostatics. PET-MAD's energies favour large dipoles more than r²SCAN's do, so it probably exaggerates differences between layers. The slab's free faces can set its gap. The melt's height is fixed by an assumed volume for each oxide, which the added thickness mostly repeats.", "note": "This is one small glass. Its step scatters from glass to glass by 0.6 to 1.2 V, depending on the layer, so only the mean of many is a prediction. A state's shares are as the DFT code divides it among the atoms, and another division would give other shares.", "zero_of_the_shifts": "The blank only adds HfO₂ to HfO₂, which should shift nothing, yet its vacuum step lies 0.26 ± 0.05 V from that of the stack with no layer, for an unknown cause. So the zero of these shifts is unsure by about that much, and those from the blank were mostly more negative than the measured ones.", "threshold_shift_of_all_cells_V": {"mean": -0.286, "standard_error": 0.068, "cells": 128, "mean_from_the_stack_with_no_layer": -0.021}, "r2SCAN": {"vacuum_step_hafnia_less_silica_eV": -0.894, "slab_gap_eV": 4.004, "highest_filled_state_shares": {"O": 0.94, "Si": 0.0, "Hf": 0.05, "Y": 0.01, "Zr": 0.0}, "lowest_empty_state_shares": {"O": 0.45, "Si": 0.01, "Hf": 0.44, "Y": 0.02, "Zr": 0.08}, "threshold_shift_V": -0.276, "largest_force_left_eV_per_angstrom": 0.119, "dopants": {"Y": {"effective_coordination_number": 5.23, "oxygen_bond_angstrom": 2.236, "share_of_its_oxygens_on_Si": 0.25, "share_of_its_oxygens_on_Hf": 0.75}, "Zr": {"effective_coordination_number": 5.07, "oxygen_bond_angstrom": 2.062, "share_of_its_oxygens_on_Si": 0.22, "share_of_its_oxygens_on_Hf": 0.61}}, "Si_O_Si_bridges": 43, "oxygens_on_one_Si": 10, "O_O_bonds": 0}, "structure_from_the_learned_potentials": {"cell_angstrom": [10.5, 10.5, 29.0], "elements": "O O O O O Si Si O O O O O O O Si O O Si O O O Si Si Si Si O O Si O O O Si O Si O O O O O O O Si O O O Si O Si O O Si Si O O Si O Si O O Si Si O O O Si O Si O O Si O Si Hf Hf Hf Hf Hf O O O O Hf O O Hf O Hf Hf Hf O O O O Hf O Hf O O O O O O O O O O O O O O O Hf Hf O Hf O Hf O O O Hf O Hf O O O O Hf O Hf O Hf Hf Hf O O O O O O O O O Hf Y Y Zr Y O Zr O O O O O Zr O Zr O O O O O O Y O", "tags": "1110111100111110000111101000101100000110110110000100000100101100011000012121212121222121221112221112222122112112122122121111221111112122122122111111111111111111111111", "positions_angstrom": [[0.035, 8.889, 14.487], [2.58, 7.771, 10.433], [2.108, 4.513, 9.978], [6.349, 4.383, 5.696], [6.755, 9.065, 9.008], [3.7, 7.7, 11.662], [1.756, 3.734, 11.367], [4.485, 9.078, 11.735], [3.03, 7.819, 6.048], [0.044, 4.913, 8.426], [10.444, 0.325, 9.85], [8.149, 3.015, 12.111], [6.665, 6.844, 16.266], [4.9, 6.581, 11.411], [10.115, 10.062, 13.413], [4.617, 9.996, 6.216], [5.6, 1.878, 5.702], [1.66, 4.864, 8.482], [2.139, 3.711, 7.45], [0.913, 4.694, 12.348], [7.293, 7.972, 11.38], [7.069, 4.198, 12.503], [2.468, 8.984, 9.368], [7.954, 4.515, 5.96], [6.438, 6.636, 10.91], [3.749, 8.804, 8.397], [10.024, 2.492, 7.382], [2.183, 3.877, 5.829], [7.322, 5.478, 11.601], [4.959, 3.397, 7.775], [7.638, 0.875, 10.702], [8.008, 2.393, 10.547], [3.728, 3.622, 5.399], [8.817, 10.15, 6.096], [9.662, 0.844, 5.364], [1.021, 2.878, 5.234], [1.15, 9.013, 8.395], [4.492, 1.326, 12.819], [6.494, 6.473, 9.305], [2.187, 6.271, 7.887], [1.207, 2.234, 11.07], [4.456, 2.588, 11.839], [5.723, 0.973, 8.175], [9.478, 8.486, 9.916], [2.434, 10.407, 10.212], [6.803, 7.678, 8.247], [1.872, 5.429, 5.421], [10.202, 9.527, 8.878], [5.679, 7.827, 7.078], [6.844, 1.405, 18.187], [5.149, 3.364, 6.148], [10.038, 2.383, 5.754], [9.385, 9.998, 7.597], [8.171, 4.303, 7.575], [5.798, 0.552, 6.592], [4.604, 2.014, 10.266], [9.48, 3.697, 8.324], [8.848, 3.365, 5.214], [6.798, 3.09, 9.656], [4.233, 8.568, 6.883], [8.924, 8.272, 11.438], [9.277, 3.044, 9.782], [7.244, 10.468, 6.213], [8.555, 5.945, 5.443], [9.135, 7.288, 6.163], [3.166, 3.487, 12.09], [5.515, 2.437, 8.942], [8.223, 7.359, 7.522], [0.26, 7.228, 6.34], [1.817, 6.752, 6.376], [8.934, 8.699, 5.361], [1.121, 0.628, 10.914], [0.978, 1.327, 23.35], [10.406, 8.384, 19.644], [3.572, 3.078, 22.265], [2.995, 6.322, 18.003], [8.82, 6.577, 22.242], [9.4, 6.312, 16.874], [2.456, 4.826, 21.97], [6.276, 6.764, 19.632], [7.701, 4.828, 21.957], [7.85, 6.882, 18.149], [4.943, 3.082, 23.738], [7.385, 10.072, 23.775], [6.237, 1.326, 23.361], [3.841, 10.11, 20.134], [3.573, 6.579, 22.262], [7.94, 10.274, 18.497], [8.818, 10.077, 22.241], [2.129, 3.075, 23.786], [1.199, 9.98, 19.622], [3.714, 6.443, 19.933], [6.438, 10.166, 20.002], [6.238, 4.827, 23.358], [10.187, 3.077, 23.717], [0.982, 4.825, 23.352], [3.912, 3.073, 20.004], [5.615, 3.63, 12.208], [2.744, 7.2, 12.886], [4.982, 1.334, 21.78], [4.983, 8.328, 21.778], [7.386, 6.578, 23.773], [2.128, 6.578, 23.779], [1.749, 1.652, 18.059], [7.702, 8.327, 21.954], [10.229, 1.331, 21.76], [3.808, 6.786, 16.244], [6.452, 3.173, 19.868], [10.23, 8.331, 21.762], [9.009, 6.925, 19.866], [6.77, 1.448, 14.59], [6.239, 8.325, 23.357], [0.089, 4.679, 16.587], [7.386, 3.078, 23.775], [0.981, 8.328, 23.35], [1.433, 9.639, 16.772], [3.571, 10.08, 22.261], [4.942, 10.08, 23.733], [10.323, 3.214, 15.276], [2.127, 10.078, 23.782], [5.285, 8.545, 19.737], [8.964, 2.795, 20.192], [8.084, 3.055, 18.437], [7.897, 3.268, 16.336], [10.188, 6.578, 23.716], [4.942, 6.579, 23.738], [4.225, 1.126, 18.017], [8.379, 2.537, 14.577], [3.963, 8.508, 18.113], [0.236, 8.001, 16.368], [8.938, 9.565, 12.425], [5.395, 4.856, 19.713], [8.819, 3.078, 22.242], [5.328, 1.477, 19.712], [2.454, 1.33, 21.967], [10.23, 4.826, 21.764], [2.006, 4.614, 17.294], [2.457, 8.331, 21.969], [4.98, 4.832, 21.779], [4.497, 4.739, 17.899], [10.186, 10.083, 23.715], [7.701, 1.327, 21.964], [9.311, 8.686, 17.789], [2.681, 10.248, 18.346], [5.892, 10.145, 10.528], [0.649, 1.208, 16.105], [3.349, 2.895, 17.312], [0.159, 1.604, 19.601], [10.05, 3.654, 18.115], [5.179, 8.199, 16.404], [9.126, 9.996, 20.089], [9.671, 0.845, 14.316], [7.19, 4.927, 18.2], [0.82, 6.355, 15.2], [0.852, 10.48, 12.398], [0.932, 6.502, 13.185], [6.647, 8.71, 17.957], [4.789, 1.243, 14.826], [7.352, 4.357, 14.075], [9.396, 1.073, 17.8], [9.869, 7.173, 12.156], [2.741, 1.765, 15.652], [1.189, 7.342, 18.198], [4.868, 3.014, 15.912], [6.231, 4.698, 16.125], [4.864, 9.838, 15.397]]}, "structure_after_r2SCAN": {"cell_angstrom": [10.5, 10.5, 29.0], "elements": "O O O O O Si Si O O O O O O O Si O O Si O O O Si Si Si Si O O Si O O O Si O Si O O O O O O O Si O O O Si O Si O O Si Si O O Si O Si O O Si Si O O O Si O Si O O Si O Si Hf Hf Hf Hf Hf O O O O Hf O O Hf O Hf Hf Hf O O O O Hf O Hf O O O O O O O O O O O O O O O Hf Hf O Hf O Hf O O O Hf O Hf O O O O Hf O Hf O Hf Hf Hf O O O O O O O O O Hf Y Y Zr Y O Zr O O O O O Zr O Zr O O O O O O Y O", "tags": "1110111100111110000111101000101100000110110110000100000100101100011000012121212121222121221112221112222122112112122122121111221111112122122122111111111111111111111111", "positions_angstrom": [[0.271, 8.527, 14.204], [2.59, 7.75, 10.408], [2.154, 4.465, 9.956], [6.349, 4.383, 5.696], [6.714, 9.038, 9.045], [3.755, 7.617, 11.593], [1.82, 3.685, 11.353], [4.536, 8.987, 11.726], [3.03, 7.819, 6.048], [0.044, 4.913, 8.426], [10.477, 0.31, 9.852], [8.23, 2.896, 12.016], [7.18, 6.613, 16.012], [4.931, 6.488, 11.318], [10.276, 9.83, 13.322], [4.617, 9.996, 6.216], [5.6, 1.878, 5.702], [1.66, 4.864, 8.482], [2.139, 3.711, 7.45], [0.937, 4.641, 12.287], [7.322, 7.856, 11.36], [7.182, 4.099, 12.429], [2.474, 8.972, 9.353], [7.954, 4.515, 5.96], [6.474, 6.542, 10.841], [3.749, 8.804, 8.397], [10.024, 2.492, 7.382], [2.183, 3.877, 5.829], [7.355, 5.347, 11.47], [4.959, 3.397, 7.775], [7.692, 0.774, 10.626], [8.066, 2.284, 10.466], [3.728, 3.622, 5.399], [8.817, 10.15, 6.096], [9.662, 0.844, 5.364], [1.021, 2.878, 5.234], [1.15, 9.013, 8.395], [4.63, 1.209, 12.68], [6.516, 6.42, 9.237], [2.187, 6.271, 7.887], [1.263, 2.183, 11.083], [4.516, 2.558, 11.833], [5.723, 0.973, 8.175], [9.457, 8.463, 9.851], [2.501, 10.405, 10.161], [6.803, 7.678, 8.247], [1.872, 5.429, 5.421], [10.202, 9.527, 8.878], [5.679, 7.827, 7.078], [7.266, 1.11, 17.925], [5.149, 3.364, 6.148], [10.038, 2.383, 5.754], [9.385, 9.998, 7.597], [8.171, 4.303, 7.575], [5.798, 0.552, 6.592], [4.609, 2.064, 10.238], [9.48, 3.697, 8.324], [8.848, 3.365, 5.214], [6.852, 3.019, 9.619], [4.233, 8.568, 6.883], [8.944, 8.161, 11.366], [9.327, 2.994, 9.755], [7.244, 10.468, 6.213], [8.555, 5.945, 5.443], [9.135, 7.288, 6.163], [3.22, 3.44, 12.109], [5.526, 2.433, 8.928], [8.223, 7.359, 7.522], [0.26, 7.228, 6.34], [1.817, 6.752, 6.376], [8.934, 8.699, 5.361], [1.19, 0.591, 10.879], [1.408, 1.055, 23.052], [10.843, 8.112, 19.385], [4.003, 2.805, 21.967], [3.457, 6.086, 17.711], [9.251, 6.305, 21.944], [9.833, 6.002, 16.703], [2.886, 4.554, 21.672], [6.73, 6.505, 19.39], [8.131, 4.556, 21.659], [8.278, 6.607, 17.905], [5.373, 2.809, 23.44], [7.815, 9.799, 23.477], [6.667, 1.053, 23.063], [4.266, 9.832, 19.821], [4.003, 6.307, 21.964], [8.344, 9.972, 18.243], [9.249, 9.805, 21.943], [2.56, 2.802, 23.488], [1.64, 9.673, 19.332], [4.164, 6.242, 19.655], [6.863, 9.864, 19.743], [6.668, 4.555, 23.06], [10.618, 2.804, 23.419], [1.412, 4.552, 23.054], [4.306, 2.755, 19.582], [5.694, 3.559, 12.26], [2.835, 7.091, 12.813], [5.413, 1.061, 21.482], [5.413, 8.055, 21.48], [7.816, 6.305, 23.475], [2.558, 6.305, 23.481], [2.192, 1.366, 17.881], [8.132, 8.054, 21.656], [10.66, 1.058, 21.462], [4.391, 6.417, 15.954], [6.861, 2.872, 19.594], [10.66, 8.059, 21.464], [9.462, 6.639, 19.608], [7.019, 1.301, 14.274], [6.669, 8.052, 23.059], [0.527, 4.435, 16.291], [7.816, 2.806, 23.477], [1.412, 8.056, 23.052], [1.772, 9.437, 16.455], [4.001, 9.808, 21.963], [5.372, 9.808, 23.435], [10.65, 3.033, 14.925], [2.557, 9.806, 23.484], [5.672, 8.253, 19.436], [9.412, 2.566, 19.888], [8.501, 2.757, 18.144], [8.216, 3.014, 16.087], [10.619, 6.306, 23.418], [5.372, 6.306, 23.44], [4.668, 0.778, 17.695], [8.652, 2.344, 14.325], [4.366, 8.208, 17.77], [0.616, 7.777, 16.164], [9.026, 9.431, 12.382], [5.889, 4.6, 19.45], [9.249, 2.806, 21.944], [5.751, 1.154, 19.404], [2.884, 1.057, 21.669], [10.66, 4.553, 21.466], [2.433, 4.387, 17.038], [2.887, 8.059, 21.671], [5.41, 4.56, 21.481], [4.914, 4.53, 17.699], [10.616, 9.811, 23.417], [8.131, 1.054, 21.666], [9.692, 8.402, 17.546], [3.087, 9.964, 18.016], [5.864, 10.145, 10.556], [0.976, 1.119, 15.928], [3.771, 2.665, 17.24], [0.56, 1.279, 19.333], [10.52, 3.229, 17.706], [5.651, 7.936, 16.09], [9.566, 9.73, 19.813], [9.884, 0.548, 14.318], [7.609, 4.655, 17.968], [1.2, 6.153, 15.033], [0.97, 10.342, 12.316], [0.997, 6.48, 13.055], [7.026, 8.441, 17.691], [5.051, 1.028, 14.685], [7.614, 4.266, 13.953], [9.788, 0.764, 17.548], [9.895, 7.023, 11.977], [3.095, 1.552, 15.489], [1.636, 7.123, 17.918], [5.245, 2.753, 15.829], [6.524, 4.508, 15.934], [5.26, 9.598, 15.147]]}, "run_times": ["melt and quench of 2 cells with the learned potential PET-MAD, 64 runs (166 atoms): 2,063 to 6,118 s each on 4 vCPUs (AMD EPYC, Intel Xeon).", "r²SCAN relaxation, 128 runs (166 atoms): 125 to 1,102 s each on 16 vCPUs (AMD EPYC, Intel Xeon).", "HSE06 single point, 4 runs (166 atoms): 423 to 1,475 s each on 16 vCPUs (AMD EPYC, Intel Xeon)."]}